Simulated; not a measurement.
{"formula": "BaSrInSbO6", "space_group": "F-43m", "property": "Mössbauer parameters", "of": {"nucleus": "121Sb"}, "method": {"name": "r²SCAN", "program": "dft", "known_error": "In our tests its isomer shifts missed 16 measured ones by 0.5 mm/s on average, and its quadrupole couplings missed 83 measured ones of various elements, three of them Sb's, by 10% in the median."}, "notes": ["The parameters are for atoms at rest. Velocities are for the γ ray of 37.13 keV.", "The isomer shift is against InSb, from the density at the nucleus by a straight line that is fitted to the measured shifts of 16 sites. In our tests that line put InSb itself at +0.47 mm/s, and not at zero. How well it ranks similar crystals hasn't been tested.", "The values leave out spin–orbit coupling.", "The remaining notes are on the crystal's structure and ground state.", "The gap of an oxide of Zn, Cd, In or tetravalent Sn in r²SCAN is often half the real one."], "structure": {"cell": {"a": 8.221}, "sites": [["Ba", "4a", 0, 0, 0], ["Sr", "4b", 0.5, 0.5, 0.5], ["In", "4c", 0.25, 0.25, 0.25], ["Sb", "4d", 0.75, 0.75, 0.75], ["O", "24g", 0.5095, 0.25, 0.25]], "relaxed_in": "r²SCAN", "starting_structure": "a calculated one from the Materials Project"}, "values": {"sites": {"Sb": {"isomer_shift_mm_per_s": 8.63, "quadrupole_coupling_mm_per_s": 0}}}, "ground_state": {"method": "r²SCAN", "program": "dft", "energy_above_hull_meV_per_atom": 24, "magnetic_order": "none"}, "notes_on_the_results": {"notes": ["By Löwdin's projections, Sb's valence shell holds 0.91 s and 1.79 p electrons. These counts move charge from anions to cations, so they compare only between sites with like neighbours, and to about 0.03 electron. In a few test crystals an s electron was worth about −19 mm/s of shift, and a p electron +1."]}, "run_times": {"this_property": ["r²SCAN single point with electric field gradients (10 atoms, 7×7×7 k-mesh): 9 s on 4 vCPUs (AMD EPYC).", "r²SCAN single point (10 atoms, 7×7×7 k-mesh): 9 s on 4 vCPUs (AMD EPYC).", "Together these used 72 vCPU-seconds."]}}